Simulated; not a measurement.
{"series": "C on Ga's site in different crystals, at a charge of −1, as a scatterer of heat", "what_changes": "the host, in order of its own conductivity", "about": "These values are gathered from the members' own records, and the series may have further members that aren't given here. A pair of members is compared in the methods that have both. The methods disagree on it if two put it in opposite orders, each by more than any stated margin, and it's otherwise too close to tell if one is within that margin. Signs are counted likewise. A percentage is null where the mean size is within the margin. Agreement between methods doesn't show that they're right.", "quantities": [{"quantity": "the thermal resistivity that 1e20 defects per cm³ add at 300 K, in m K/kW", "methods_and_checks": ["Each value is from VASP's force constants in that method, our T-matrix for one defect, and phono3py's Boltzmann equation, with our own sum over the three lowest branches. HSE06 and PBEsol take part of their force constants from r²SCAN, so the three aren't independent. Scattering by free carriers is left out, and for dopants that give them the measured added resistivity is typically four times r²SCAN's. For other impurities r²SCAN's is typically off by a factor of 1.6, either way. Both missed our pass mark of 1.5. Defects nearly always lower the conductivity, so the tally of signs says little here."], "members": [{"member": "GaAs", "note": "It's rough in HSE06 and PBEsol, for a reason that its own record gives.", "r²SCAN": 21.5, "HSE06": 21.0, "PBEsol": 14.5}, {"member": "GaP", "note": "In r²SCAN the guest has moved 0.8 Å off the site of the Ga that it replaces, so it isn't a plain substitution.", "r²SCAN": 14.7, "HSE06": 14.5, "PBEsol": 16.5}], "agreement": {"all methods": {"on_each_member's_sign": {"agree": 2, "disagree": 0}, "on_each_pair's_order": {"agree": 0, "disagree": 1}}, "HSE06 against r²SCAN": {"on_each_member's_sign": {"agree": 2, "disagree": 0}, "on_each_pair's_order": {"agree": 1, "disagree": 0}, "mean_difference": -0.35, "mean_absolute_difference_as_percent_of_the_mean_size": 1.9, "mean_absolute_difference_in_changes_between_members_as_percent_of_their_mean_size": 4.4}, "PBEsol against r²SCAN": {"on_each_member's_sign": {"agree": 2, "disagree": 0}, "on_each_pair's_order": {"agree": 0, "disagree": 1}, "mean_difference": -2.6, "mean_absolute_difference_as_percent_of_the_mean_size": 24.3, "mean_absolute_difference_in_changes_between_members_as_percent_of_their_mean_size": 129.4}}}, {"quantity": "the fall in the conductivity, as a mean over directions, at 300 K with 1e20 defects per cm³, in per cent", "methods_and_checks": ["Each value is from VASP's force constants in that method, our T-matrix for one defect, and phono3py's Boltzmann equation, with our own sum over the three lowest branches. HSE06 and PBEsol take part of their force constants from r²SCAN, so the three aren't independent. Scattering by free carriers is left out, and for dopants that give them the measured added resistivity is typically four times r²SCAN's. For other impurities r²SCAN's is typically off by a factor of 1.6, either way. Both missed our pass mark of 1.5. Defects nearly always lower the conductivity, so the tally of signs says little here."], "members": [{"member": "GaAs", "note": "It's rough in HSE06 and PBEsol, for a reason that its own record gives.", "r²SCAN": 48.2, "HSE06": 49.6, "PBEsol": 34.8}, {"member": "GaP", "note": "In r²SCAN the guest has moved 0.8 Å off the site of the Ga that it replaces, so it isn't a plain substitution.", "r²SCAN": 60.1, "HSE06": 62.1, "PBEsol": 61.9}], "agreement": {"margin": 1.0, "all methods": {"on_each_member's_sign": {"agree": 2, "disagree": 0}, "on_each_pair's_order": {"agree": 1, "disagree": 0}}, "HSE06 against r²SCAN": {"on_each_member's_sign": {"agree": 2, "disagree": 0}, "on_each_pair's_order": {"agree": 1, "disagree": 0}, "mean_difference": 1.7, "mean_absolute_difference_as_percent_of_the_mean_size": 3.1, "mean_absolute_difference_in_changes_between_members_as_percent_of_their_mean_size": 5.0}, "PBEsol against r²SCAN": {"on_each_member's_sign": {"agree": 2, "disagree": 0}, "on_each_pair's_order": {"agree": 1, "disagree": 0}, "mean_difference": -5.8, "mean_absolute_difference_as_percent_of_the_mean_size": 14.0, "mean_absolute_difference_in_changes_between_members_as_percent_of_their_mean_size": 127.7}}}, {"quantity": "the guest's mean stiffness against being moved alone, as a change in per cent from that of the atom that it replaces", "methods_and_checks": ["Each value is from VASP's force constants in that method, our T-matrix for one defect, and phono3py's Boltzmann equation, with our own sum over the three lowest branches. HSE06 and PBEsol take part of their force constants from r²SCAN, so the three aren't independent. Scattering by free carriers is left out, and for dopants that give them the measured added resistivity is typically four times r²SCAN's. For other impurities r²SCAN's is typically off by a factor of 1.6, either way. Both missed our pass mark of 1.5."], "members": [{"member": "GaAs", "note": "It's rough in HSE06 and PBEsol, for a reason that its own record gives.", "r²SCAN": -18.0, "HSE06": -12.0, "PBEsol": -9.0}, {"member": "GaP", "note": "In r²SCAN the guest has moved 0.8 Å off the site of the Ga that it replaces, so it isn't a plain substitution.", "r²SCAN": 44.0, "HSE06": 49.0, "PBEsol": 47.0}], "agreement": {"margin": 2.0, "all methods": {"on_each_member's_sign": {"agree": 2, "disagree": 0}, "on_each_pair's_order": {"agree": 1, "disagree": 0}}, "HSE06 against r²SCAN": {"on_each_member's_sign": {"agree": 2, "disagree": 0}, "on_each_pair's_order": {"agree": 1, "disagree": 0}, "mean_difference": 5.5, "mean_absolute_difference_as_percent_of_the_mean_size": 17.7, "mean_absolute_difference_in_changes_between_members_as_percent_of_their_mean_size": 1.6}, "PBEsol against r²SCAN": {"on_each_member's_sign": {"agree": 2, "disagree": 0}, "on_each_pair's_order": {"agree": 1, "disagree": 0}, "mean_difference": 6.0, "mean_absolute_difference_as_percent_of_the_mean_size": 19.4, "mean_absolute_difference_in_changes_between_members_as_percent_of_their_mean_size": 9.7}}}]}